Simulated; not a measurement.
{"formula": "Zr6CoRh2", "space_group": "Amm2", "property": "relaxed structure and formation energy", "method": {"name": "r²SCAN", "program": "dft", "known_error": "On alloys and other crystals with few anions or none in our tests, it missed measured formation enthalpies by 0.05 eV per atom and volumes by 1.5% on average. Its competing phases and elements may have used any of our builds. Put on one zero, their energies agreed within 0.13 meV per atom in nine of ten, but about one magnetic run in fifty ended in another state."}, "notes": ["A learned potential took the relaxation's first steps, and DFT finished it. No distortion of lower symmetry was looked for, except any that an order of spins or orbitals brings, so the crystal may be unstable against one.", "The hull is built from a list of measured and predicted phases of these elements, in the same method. Most of those were relaxed by a learned potential and then loosely by DFT, which in a few left the potential's cell as it was.", "In our tests the cohesive energies of 22 transition metals missed by 0.4 eV per atom on average, and a compound carries its elements' errors in proportion.", "The states at the Fermi level are averaged over about 0.1 eV.", "A label such as Zr1 counts that element's sites, in the structure's order.", "The formation energy is relative to ω-Zr (lower in r²SCAN than its usual form), ferromagnetic fcc Co (lower in r²SCAN than its usual form) and fcc Rh.", "Our list of phases has no other structure of this formula, so none was compared.", "r²SCAN puts the magnetic metals Cr, Fe and Co too low in energy beside many of their compounds, so one that has been made can seem unstable, most of all where that element is among its competing phases. In our tests, the formation energies of CoSb, Co₂P, Zr₂Co, HfCo₂, FeGe, FeSi and Cr₃Si lay about 0.1 to 0.2 eV per atom above measured ones, but those of Pt's alloys with Cr or Fe (CrPt₃, FePt, FePt₃ and Fe₃Pt) lay about as far below."], "values": {"formation_energy_eV_per_atom": -0.401, "energy_above_hull_meV_per_atom": 63, "cohesive_energy_eV_per_atom": 5.93, "band_gap_eV": 0.0, "states_at_fermi_level_per_eV_per_atom": 0.84, "unenhanced_sommerfeld_coefficient_mJ_per_K2_per_mol_of_atoms": 1.98, "density_g_per_cm3": 7.72, "volume_Å3_per_atom": 19.4, "magnetic_order": "none", "dimensions_of_bonding": 3, "is_polar": true, "nearest_neighbours_Å": {"Zr–Co": 2.55, "Zr–Rh": 2.59}, "neighbours": {"Zr1": "1 Co at 2.71 Å, 4 Rh at 2.85 Å and 10 Zr at 3.11 to 3.59 Å", "Zr2": "2 Co at 2.61 Å (81° apart), 10 Zr at 3.10 to 3.38 Å and 2 Rh at 3.21 Å", "Zr3": "4 Rh (2 at 2.71 and 2 at 3.16 Å, the nearest two 77° apart), 9 Zr at 3.14 to 3.59 Å and 1 Co at 3.42 Å", "Zr4": "2 Co at 2.55 Å, 2 Rh at 2.59 and 3.14 Å and 9 Zr at 3.10 to 3.38 Å", "Co": "7 Zr (4 at 2.55, 2 at 2.61 and 1 at 2.71 Å)", "Rh": "9 Zr at 2.59 to 3.21 Å"}, "shortest_distances_of_other_pairs_Å": {"Co–Co": 3.38, "Rh–Rh": 3.38}, "lowest_mixture_of_other_formulas": [{"formula": "Zr7Rh3", "space_group": "P6_3mc", "share_of_atoms": 0.741, "formation_energy_eV_per_atom": -0.532, "structure_is_from": "Alexandria"}, {"formula": "ZrCo", "space_group": "Pm-3m", "share_of_atoms": 0.222, "formation_energy_eV_per_atom": -0.318, "structure_is_from": "the Materials Project"}, {"formula": "Zr", "share_of_atoms": 0.037}], "energy_above_that_mixture_meV_per_atom": 63}, "structure": {"cell": {"a": 3.382, "b": 14.117, "c": 7.313}, "sites": [["Zr", "2a", 0, 0, 0], ["Zr", "2b", 0.5, 0, 0.3577], ["Zr", "4d", 0, 0.1869, 0.3328], ["Zr", "4e", 0.5, 0.1307, 0.6978], ["Co", "2a", 0, 0, 0.6299], ["Rh", "4e", 0.5, 0.1606, 0.0479]], "relaxed_in": "r²SCAN", "before_relaxation": {"source": "a calculated one from the Alexandria database", "space_group": "Amm2", "cell": {"a": 3.379, "b": 14.104, "c": 7.395}, "sites": [["Zr", "2a", 0, 0, 0], ["Zr", "2b", 0.5, 0, 0.3556], ["Zr", "4d", 0, 0.188, 0.3401], ["Zr", "4e", 0.5, 0.1319, 0.6987], ["Co", "2a", 0, 0, 0.6261], ["Rh", "4e", 0.5, 0.1607, 0.0513]]}}, "notes_on_the_results": {"notes": ["No lower state came from starting with parallel or opposed spins."]}, "run_times": {"relaxation_and_ground_state": ["The learned potential PET-OMat, first guess at the structure, which DFT may not use (9 atoms): 7 s on 4 vCPUs (AMD EPYC).", "r²SCAN single point, 7 runs (9 atoms): from 16 s (192 k-points, light settings) to 38 s (512 k-points) on 4 vCPUs (AMD EPYC), summing to 3.2 min.", "r²SCAN single point, 4 runs (18 atoms, spin-polarised, light settings): from 25 s (96 k-points) to 61 s (144 k-points) on 16 vCPUs (AMD EPYC), summing to 2.4 min.", "r²SCAN relaxation (9 atoms, 210 k-points, 8 steps): 21 s on 16 vCPUs (AMD EPYC).", "r²SCAN single point with band energies (9 atoms, 256 k-points, bands at 215 k-points): 16 s on 16 vCPUs (AMD EPYC).", "Together these used 62 vCPU-minutes."]}}